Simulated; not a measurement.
{"material": "amorphous Si₈₁Sr₁₉ oxynitride with 57% N", "family": "silicate glasses and oxynitrides", "design": {"base": "Si", "second": "Sr", "second_percent": 19, "third": null, "third_percent": 0, "fourth": null, "fourth_percent": 0, "nitrogen": 57}, "nominal_atomic_percent": {"N": 33.33, "O": 25.15, "Si": 33.63, "Sr": 7.89}, "method": "One cell of this glass, which learned potentials quenched from the melt and DFT then relaxed. One cell's values scatter about the glass's. Springs kept the hot anions from pairing. So fast a quench leaves more disorder than a real glass has, and the composition may really crystallise or unmix. VASP then calculated the cells in r²SCAN+rVV10 at one k-point, without spin. A cell counts as relaxed if no force is over 0.15 eV/Å. A learned potential proposes how the ions follow a strain or a field, and directions in which it slides are pinned. That can leave one cell's modulus a fifth too high. The moduli are Voigt's averages, an upper bound. Neighbours are counted within 1.32 times the cation's usual distance to its three nearest anions, and their means are over the cations. The mean bond length averages each kind of bond's median. The formation energy is from the elements' crystals and molecules, whose runs had their own cutoff and k-meshes, with no correction. The electrons' responses are plain r²SCAN's. The spectrum is of independent electrons on a finer mesh, with the empty bands raised by HSE06's shift. Tauc's line is fitted where α is 30,000 to 200,000 per cm, and no gap is given where it ends well below the cells' lowest transitions. The index is at 633 nm, from ε∞ in a finite field, with that spectrum's dispersion.", "check_against_measurements": {"summary": "Against measurements on dense films and bulk glasses of oxides and oxynitrides, this method's mean error, and its root-mean-square error in a change, were: density 1% low and 5% (45 cases); Young's modulus 18% low and 21% (29 cases); index 1% high and 3% (34 cases); dielectric constant κ 3% low and 37% (76 cases); Tauc gap 13% low and 23% (31 cases, and 1 with no value). Over amorphous materials of all sorts, they were 1% high and 2% for 50 bond lengths, and 1% high and 13% for 53 coordination numbers. No formation energy or thermal conductivity was compared.", "properties": {"density": {"bar": "met", "least_change_taken_as_resolved": "12%"}, "Young's modulus": {"bar": "missed, with an error in a change of 21% (23% among films), against a bar of 11% and 64% for predicting no change", "least_change_taken_as_resolved": "26%"}, "refractive index": {"bar": "missed, with an error in a change of 4.1% among films, against a bar of 3.5% and 19% for predicting no change", "least_change_taken_as_resolved": "7%"}, "dielectric constant κ": {"bar": "missed, with an error in a change of 37% (45% among films), against a bar of 15% and 90% for predicting no change", "least_change_taken_as_resolved": "45%"}, "Tauc gap": {"bar": "missed, with an error in a change of 23%, against a bar of 9% and 39% for predicting no change", "least_change_taken_as_resolved": "26%"}, "mean bond length": {"bar": "missed, with an error in a change of 2.7% among films, against a bar of 2% and 22% for predicting no change", "least_change_taken_as_resolved": "4%"}, "mean coordination number": {"bar": "missed, with an error in a change of 13% (15% among films), against a bar of 10% and 69% for predicting no change", "least_change_taken_as_resolved": "17%"}}}, "atoms_in_the_cell": {"N": 34, "O": 25, "Si": 34, "Sr": 8}, "density_g_per_cm3": 3.234, "youngs_modulus_gpa": 149.803, "mean_coordination": 4.619, "mean_bond_length_angstrom": 1.986, "formation_energy_ev_per_atom": -1.931, "static_dielectric_constant": 8.138, "refractive_index": 1.825, "tauc_gap_ev": 5.225, "bulk_modulus_gpa": 95.479, "shear_modulus_gpa": 60.477, "electronic_dielectric_constant": 3.253, "hse06_gap_between_levels_at_gamma_ev": 4.427, "failures": [], "structure_from_the_learned_potential": {"cubic_cell_side_angstrom": 10.914, "positions_angstrom": {"N": [[6.824, 6.02, 2.941], [1.778, 2.207, 5.282], [1.314, 5.111, 8.795], [7.488, 8.589, 4.109], [8.753, 0.838, 7.861], [5.573, 10.63, 3.625], [6.318, 2.345, 7.071], [0.458, 3.741, 6.551], [8.806, 6.3, 5.168], [5.249, 8.128, 2.26], [8.925, 9.256, 9.541], [3.356, 3.367, 7.495], [8.282, 0.946, 10.712], [10.437, 3.371, 3.623], [1.546, 10.193, 9.499], [4.36, 1.465, 5.478], [4.962, 9.751, 6.429], [6.604, 10.811, 8.66], [2.635, 8.202, 7.859], [1.855, 5.794, 0.547], [6.074, 6.805, 5.596], [4.141, 5.76, 3.724], [7.04, 0.118, 5.8], [2.007, 0.755, 0.951], [6.016, 1.762, 1.2], [5.48, 4.104, 5.595], [0.984, 6.512, 6.247], [3.36, 2.05, 2.885], [2.52, 10.742, 3.779], [4.295, 10.522, 1.346], [4.028, 10.072, 8.807], [10.522, 10.077, 0.675], [3.425, 8.097, 10.829], [7.624, 2.714, 4.211]], "O": [[0.006, 7.482, 10.038], [3.682, 6.072, 6.421], [9.884, 5.609, 7.681], [9.202, 7.786, 1.123], [4.656, 5.881, 1.082], [7.722, 8.538, 6.804], [7.521, 6.146, 7.738], [0.015, 10.47, 7.352], [3.841, 5.6, 9.529], [8.336, 3.194, 1.634], [5.779, 8.024, 8.319], [0.633, 8.523, 3.998], [10.81, 1.462, 10.719], [2.874, 3.212, 10.165], [7.029, 10.083, 1.768], [9.451, 1.111, 2.347], [10.134, 1.537, 5.596], [10.249, 4.944, 10.718], [2.69, 8.507, 2.493], [1.262, 1.735, 8.097], [8.3, 3.937, 6.574], [2.397, 10.785, 6.803], [9.356, 9.994, 5.565], [2.806, 8.502, 5.426], [7.333, 3.47, 10.233]], "Si": [[7.364, 6.76, 4.368], [0.15, 2.795, 5.068], [0.604, 5.876, 10.338], [2.91, 8.972, 9.424], [0.927, 0.066, 10.898], [3.018, 0.522, 2.203], [3.391, 6.298, 0.067], [3.912, 8.838, 1.438], [8.603, 5.527, 6.639], [9.76, 0.346, 6.567], [1.848, 2.752, 6.9], [7.782, 9.528, 5.523], [7.404, 2.354, 0.453], [9.648, 0.693, 0.755], [5.789, 0.295, 1.946], [8.925, 2.664, 3.123], [2.119, 9.091, 3.916], [5.489, 9.64, 8.151], [8.213, 10.742, 9.35], [2.48, 7.147, 6.51], [9.84, 8.599, 10.804], [3.355, 9.498, 6.918], [7.109, 0.892, 7.33], [6.618, 7.334, 7.115], [6.337, 9.191, 3.0], [1.367, 0.12, 8.026], [4.792, 5.695, 5.259], [5.395, 0.084, 5.27], [2.901, 4.34, 9.039], [5.177, 6.439, 2.592], [0.543, 5.267, 7.271], [4.738, 2.833, 6.519], [2.974, 1.403, 4.41], [7.076, 3.271, 5.687]], "Sr": [[9.682, 9.48, 2.97], [4.272, 1.307, 10.184], [5.407, 3.487, 2.993], [1.485, 3.258, 1.282], [0.18, 6.092, 3.896], [10.196, 8.147, 7.618], [7.959, 5.686, 0.574], [9.546, 3.201, 9.02]]}}, "structure_relaxed_by_dft": {"cubic_cell_side_angstrom": 10.915, "positions_angstrom": {"N": [[6.833, 6.021, 2.958], [1.772, 2.215, 5.274], [1.323, 5.116, 8.787], [7.489, 8.593, 4.109], [8.752, 0.831, 7.866], [5.598, 10.649, 3.614], [6.315, 2.342, 7.067], [0.443, 3.731, 6.563], [8.808, 6.31, 5.186], [5.253, 8.133, 2.261], [8.937, 9.251, 9.544], [3.349, 3.363, 7.502], [8.278, 0.937, 10.717], [10.417, 3.385, 3.626], [1.549, 10.201, 9.504], [4.357, 1.471, 5.478], [4.954, 9.772, 6.43], [6.599, 10.804, 8.674], [2.596, 8.199, 7.856], [1.879, 5.785, 0.532], [6.074, 6.812, 5.601], [4.154, 5.767, 3.725], [7.038, 0.117, 5.811], [1.987, 0.762, 0.961], [6.002, 1.768, 1.174], [5.477, 4.114, 5.604], [0.97, 6.503, 6.224], [3.363, 2.047, 2.879], [2.522, 10.747, 3.78], [4.285, 10.527, 1.336], [4.01, 10.042, 8.776], [10.519, 10.077, 0.674], [3.437, 8.092, 10.831], [7.605, 2.699, 4.208]], "O": [[0.023, 7.476, 10.03], [3.674, 6.087, 6.422], [9.889, 5.607, 7.692], [9.24, 7.766, 1.14], [4.671, 5.879, 1.085], [7.715, 8.542, 6.811], [7.519, 6.133, 7.745], [0.004, 10.468, 7.36], [3.864, 5.598, 9.522], [8.326, 3.179, 1.636], [5.771, 8.022, 8.315], [0.631, 8.528, 3.992], [10.805, 1.466, 10.708], [2.884, 3.218, 10.172], [7.025, 10.081, 1.746], [9.453, 1.107, 2.357], [10.128, 1.528, 5.581], [10.276, 4.924, 10.724], [2.692, 8.52, 2.493], [1.245, 1.74, 8.103], [8.309, 3.929, 6.563], [2.381, 10.789, 6.798], [9.361, 9.983, 5.57], [2.796, 8.505, 5.424], [7.363, 3.48, 10.226]], "Si": [[7.368, 6.769, 4.381], [0.139, 2.8, 5.069], [0.623, 5.873, 10.333], [2.89, 8.956, 9.426], [0.921, 0.069, 10.9], [3.009, 0.522, 2.198], [3.416, 6.292, 0.064], [3.916, 8.84, 1.438], [8.608, 5.519, 6.649], [9.753, 0.348, 6.568], [1.842, 2.748, 6.899], [7.779, 9.53, 5.525], [7.404, 2.35, 0.441], [9.645, 0.693, 0.756], [5.785, 0.301, 1.926], [8.916, 2.651, 3.132], [2.124, 9.098, 3.924], [5.493, 9.638, 8.14], [8.216, 10.735, 9.355], [2.46, 7.154, 6.501], [9.852, 8.59, 10.806], [3.356, 9.512, 6.958], [7.104, 0.891, 7.34], [6.62, 7.325, 7.122], [6.344, 9.196, 2.995], [1.355, 0.123, 8.029], [4.79, 5.704, 5.267], [5.394, 0.092, 5.26], [2.907, 4.346, 9.038], [5.189, 6.445, 2.592], [0.546, 5.264, 7.265], [4.736, 2.838, 6.521], [2.972, 1.411, 4.409], [7.067, 3.272, 5.685]], "Sr": [[9.687, 9.494, 2.977], [4.24, 1.294, 10.167], [5.407, 3.486, 2.984], [1.475, 3.257, 1.274], [0.151, 6.109, 3.86], [10.185, 8.145, 7.594], [8.011, 5.644, 0.62], [9.576, 3.203, 9.021]]}}, "run_times": ["melt and quench on the learned potential PET-MAD-S 1.6 (with VASP's single points, to correct its pressure), 6 runs (99 to 104 atoms): 3,051 to 7,022 s each on 4 vCPUs (AMD EPYC, Intel Xeon).", "r²SCAN+rVV10 relaxation in VASP, 6 runs (99 to 104 atoms): 342 to 1,326 s each on 16 vCPUs (AMD EPYC, Intel Xeon).", "r²SCAN response to a field in VASP, 4 runs (101 to 104 atoms): 1,096 to 1,746 s each on 16 vCPUs (AMD EPYC).", "r²SCAN+rVV10 force constants in VASP, 4 runs (101 to 104 atoms): 495 to 1,150 s each on 16 vCPUs (AMD EPYC, Intel Xeon).", "r²SCAN+rVV10 elastic constants in VASP, 6 runs (99 to 104 atoms): 673 to 1,280 s each on 16 vCPUs (AMD EPYC, Intel Xeon).", "HSE06 levels in VASP, 4 runs (101 to 104 atoms): 154 to 221 s each on 16 vCPUs (AMD EPYC).", "r²SCAN optical spectrum in VASP, 4 runs (101 to 104 atoms): 365 to 647 s each on 16 vCPUs (AMD EPYC, Intel Xeon)."]}